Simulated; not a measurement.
{"film": "amorphous In–Ga–Zn oxide (In:Ga:Zn = 2:1:1)", "defect": "none", "method": "Plane-wave PAW DFT in VASP 6.6.1, with the potentials In_d, Ga_d_GW, Zn, O and H, at 450 eV, in a periodic amorphous cell of about 72 metal atoms, made self-consistent at the one k-point (¼, ¼, ¼). Each run begins with a rough one in PBEsol, which in a charged cell gives a BRMIX warning, as it starts from neutral atoms. Every run is a single point at a structure that r²SCAN relaxed in our DFT code, in a cell that a learned potential had quenched. r²SCAN and LAK are meta-GGAs, and HSE06 is a screened hybrid. A quadrupole coupling, as NMR sees it, is C_Q = eQV_zz/h, where V_zz is the largest principal value in size of the electric field gradient at the nucleus, with the atoms at rest and no spin. η is that tensor's asymmetry, from 0 to 1, and near 1 the sign of C_Q means little. Q is 2.85783 for ²H, −25.58 for ¹⁷O, 772 for ¹¹⁵In, 107 for ⁷¹Ga and 122 for ⁶⁷Zn, in mb (Pyykkö, Mol. Phys. 116, 1328, 2018), the last good to 8%. The cores are frozen, so their polarisation is left out. Semicore r²SCAN frees the s and p shells under the metals' d shells, with their _sv_GW potentials at 520 eV. In, Ga and Zn count as bonded to O within 2.65, 2.35 and 2.5 Å, and to H within 2.45, 2.2 and 2.25, and H to O within 1.3.", "film's_making": "The film is modelled by 8 cubic, periodic and stoichiometric cells of 171 atoms, with no surface and no hydrogen of their own. A learned potential cooled each from a melt, at 10 K/ps from 1,900 to 700 K, at no pressure. r²SCAN relaxed the cells to zero pressure, though a cube keeps a shear stress of about 1 GPa, and aged them: it put a vacancy (neutral, and +2) or a proton at each O, or a hydride beside each metal atom, relaxed, undid that and relaxed again, and kept any form that was over 0.04 eV lower with no O–O or metal–metal bond. A wider search can still find lower ones. A sputtered or ALD film isn't made so, and its structure may differ.", "known_errors": "Against PySCF's r²SCAN with all electrons in 11 small molecules, the gradients at In, Ga and Zn were on average 10 to 12% too small with the usual potentials, and 2 to 4% with semicore ones, which free the next s and p shells. With either they were about 4% too small at O, and 3% too large at H. In four cells of amorphous InGaZnO₄, semicore potentials raised In's by 10%, Ga's by 9% and Zn's by 4%. No value here is corrected for that. In five defects' cells with the usual potentials, a cutoff of 600 eV or four k-points moved an element's in r²SCAN by under 1% on average. No larger cell was tried, and no second code has repeated a film.", "lab_check": "Against seven measured couplings of Zn, Ga and O in crystalline oxides and hydroxides, r²SCAN's median miss was 20%, which misses our bar of 15%, LAK's 20% and HSE06's 18%. r²SCAN's were 20 to 26% too small at three Ga, 43% at the one Zn, and up to 17% too large at three O. With semicore potentials, which we tried afterwards, its median miss was 18%. We found none at In or H, or in a film.", "series": "Quadrupole couplings: perfect cells of amorphous In–Ga–Zn oxide (In:Ga:Zn = 2:1:1)", "cell": {"name": "cell 5", "atoms": "In36 Ga18 Zn18 O99", "side_Å": 13.19, "film's_density_g/cm³": 6.1}, "¹¹⁵In": {"columns": "the atom (and its neighbours), its shortest and longest bonds in Å, C_Q in MHz in r²SCAN, LAK, HSE06 and semicore r²SCAN, and η in r²SCAN", "rows": ["0 (4 O) 1.99 2.09 -207 -203 -223 -228 0.67", "1 (5 O) 2.11 2.27 236 234 246 272 0.55", "2 (6 O) 2.14 2.28 142 140 150 165 0.75", "3 (6 O) 2.09 2.33 -242 -241 -256 -260 0.88", "4 (5 O) 2.08 2.29 118 116 123 122 0.50", "5 (6 O) 2.10 2.35 209 206 220 227 0.91", "6 (4 O) 2.05 2.12 -317 -312 -342 -360 0.82", "7 (5 O) 2.09 2.20 158 155 166 182 0.83", "8 (5 O) 2.07 2.19 -205 -202 -216 -217 0.96", "9 (6 O) 2.09 2.45 -185 -184 -196 -212 0.75", "10 (6 O) 2.13 2.21 -85 -83 -90 -89 0.42", "11 (6 O) 2.08 2.37 179 177 186 202 0.62", "12 (6 O) 2.07 2.41 280 278 295 302 0.39", "13 (6 O) 2.10 2.37 -225 -224 -238 -232 0.63", "14 (5 O) 2.07 2.29 -215 -213 -228 -236 0.22", "15 (5 O) 2.04 2.19 258 255 271 291 0.66", "16 (5 O) 2.06 2.29 -203 -202 -214 -218 0.33", "17 (6 O) 2.14 2.29 92 90 97 -103 1.00", "18 (4 O) 1.99 2.17 -279 -274 -299 -306 0.58", "19 (5 O) 2.06 2.24 248 244 263 288 0.65", "20 (5 O) 2.08 2.18 159 157 168 201 0.66", "21 (6 O) 2.07 2.63 -226 -226 -236 -227 0.53", "22 (4 O) 2.05 2.15 369 365 390 419 0.40", "23 (6 O) 2.11 2.21 114 111 120 122 0.44", "24 (6 O) 2.13 2.33 -135 -133 -143 -143 0.65", "25 (5 O) 2.11 2.22 -156 -154 -168 -184 0.79", "26 (5 O) 2.07 2.20 170 167 179 188 0.87", "27 (5 O) 2.01 2.27 -309 -306 -325 -325 0.39", "28 (6 O) 2.04 2.58 -201 -199 -213 -229 0.54", "29 (6 O) 2.10 2.55 -100 -99 -105 -110 0.74", "30 (5 O) 2.05 2.15 170 168 180 187 0.59", "31 (5 O) 2.00 2.32 -285 -284 -299 -305 0.70", "32 (5 O) 2.06 2.19 294 290 307 315 0.43", "33 (5 O) 2.08 2.33 -141 -139 -147 155 0.96", "34 (6 O) 2.09 2.35 177 175 185 184 0.95", "35 (5 O) 2.13 2.31 100 98 107 116 0.84"], "mean_size_of_C_Q_MHz": {"all": {"r²SCAN": 200, "LAK": 197, "HSE06": 211, "semicore r²SCAN": 220}, "the 4 with 4 O": {"r²SCAN": 293, "LAK": 289, "HSE06": 313, "semicore r²SCAN": 328}, "the 17 with 5 O": {"r²SCAN": 202, "LAK": 199, "HSE06": 212, "semicore r²SCAN": 224}, "the 15 with 6 O": {"r²SCAN": 173, "LAK": 171, "HSE06": 182, "semicore r²SCAN": 187}}}, "⁷¹Ga": {"columns": "the atom (and its neighbours), its shortest and longest bonds in Å, C_Q in MHz in r²SCAN, LAK, HSE06 and semicore r²SCAN, and η in r²SCAN", "rows": ["36 (4 O) 1.82 1.87 -6.2 -6.3 -6.6 -7.0 0.76", "37 (4 O) 1.82 1.90 19.8 19.9 20.7 22.2 0.17", "38 (4 O) 1.82 1.94 -21.2 -21.1 -21.9 -23.1 0.49", "39 (4 O) 1.80 1.89 -11.1 -11.1 -11.5 -11.6 0.71", "40 (4 O) 1.83 1.86 8.1 8.1 8.3 8.9 0.63", "41 (4 O) 1.79 1.90 16.4 16.5 17.2 17.8 0.42", "42 (4 O) 1.79 1.89 13.6 13.7 14.3 14.8 0.97", "43 (4 O) 1.82 1.86 18.9 18.8 19.5 20.4 0.75", "44 (5 O) 1.88 2.19 10.5 10.5 10.8 11.6 0.48", "45 (4 O) 1.80 1.93 -18.3 -18.4 -19.1 -20.2 0.40", "46 (4 O) 1.80 1.93 22.7 22.7 23.7 24.7 0.61", "47 (4 O) 1.83 1.87 12.2 12.3 12.7 13.4 0.53", "48 (4 O) 1.78 1.88 -18.2 -18.3 -18.9 -19.7 0.88", "49 (4 O) 1.83 1.89 -16.7 -16.8 -17.6 -18.5 0.60", "50 (4 O) 1.79 1.88 -14.5 -14.6 -15.1 -15.8 0.75", "51 (4 O) 1.80 1.90 25.0 25.0 26.0 27.2 0.17", "52 (4 O) 1.81 1.92 -18.6 -18.5 -19.1 -20.4 0.54", "53 (4 O) 1.81 1.92 14.8 14.6 15.2 15.3 0.77"], "mean_size_of_C_Q_MHz": {"all": {"r²SCAN": 15.9, "LAK": 16.0, "HSE06": 16.6, "semicore r²SCAN": 17.4}, "the 17 with 4 O": {"r²SCAN": 16.3, "LAK": 16.3, "HSE06": 16.9, "semicore r²SCAN": 17.7}}}, "⁶⁷Zn": {"columns": "the atom (and its neighbours), its shortest and longest bonds in Å, C_Q in MHz in r²SCAN, LAK, HSE06 and semicore r²SCAN, and η in r²SCAN", "rows": ["54 (5 O) 1.93 2.21 -25.9 -26.3 -26.9 -26.4 0.68", "55 (4 O) 1.91 2.21 30.2 30.7 30.8 30.8 0.10", "56 (4 O) 1.96 2.06 -12.4 -12.6 -12.8 -12.8 0.10", "57 (4 O) 1.98 2.08 12.7 12.9 12.9 13.3 0.48", "58 (4 O) 1.88 2.07 -25.1 -25.4 -26.5 -26.7 0.40", "59 (4 O) 1.89 2.13 -25.6 -26.0 -26.9 -26.4 0.88", "60 (4 O) 1.89 2.02 17.3 17.7 17.7 17.2 0.66", "61 (4 O) 1.90 2.16 -26.2 -26.6 -27.2 -26.7 0.69", "62 (4 O) 1.92 2.03 -10.3 -10.4 -10.9 -10.9 0.70", "63 (4 O) 1.87 2.10 -21.5 -21.8 -22.7 -21.7 0.72", "64 (4 O) 1.93 2.02 -18.0 -18.2 -18.6 -19.3 0.39", "65 (4 O) 1.91 2.13 28.1 28.6 28.7 28.1 0.40", "66 (4 O) 1.88 2.02 15.8 16.0 16.2 16.8 0.61", "67 (4 O) 1.94 2.09 20.7 21.1 21.3 21.5 0.79", "68 (5 O) 1.88 2.27 -25.0 -25.4 -26.1 -24.8 0.23", "69 (4 O) 1.94 2.07 18.4 18.9 18.9 18.9 0.65", "70 (4 O) 1.97 2.01 -9.7 -9.9 -10.1 -10.3 0.56", "71 (4 O) 1.92 2.12 -17.5 -17.7 -18.2 -18.2 0.83"], "mean_size_of_C_Q_MHz": {"all": {"r²SCAN": 20.0, "LAK": 20.3, "HSE06": 20.7, "semicore r²SCAN": 20.6}, "the 16 with 4 O": {"r²SCAN": 19.3, "LAK": 19.6, "HSE06": 20.0, "semicore r²SCAN": 20.0}}}, "¹⁷O": {"columns": "the atom (and its neighbours), its shortest and longest bonds in Å, C_Q in MHz in r²SCAN, LAK, HSE06 and semicore r²SCAN, and η in r²SCAN", "rows": ["72 (In2Ga) 1.81 2.09 4.37 4.01 4.57 4.37 0.34", "73 (InGaZn) 1.83 2.14 6.47 6.11 6.67 6.48 0.34", "74 (In3Ga) 1.85 2.33 -3.43 -3.26 -3.54 -3.42 0.33", "75 (In2Ga) 1.83 2.21 5.10 4.65 5.29 5.10 0.47", "76 (In2Zn) 1.88 2.07 4.69 4.18 5.02 4.70 0.34", "77 (In2Zn2) 1.99 2.17 2.22 2.12 2.31 2.21 0.83", "78 (In3Ga) 1.83 2.58 3.71 3.43 3.96 3.72 0.89", "79 (In2Ga) 1.90 2.11 4.73 4.45 4.94 4.73 0.49", "80 (InGaZn) 1.85 2.23 3.50 3.24 3.71 3.51 0.45", "81 (In4) 2.09 2.23 2.17 2.07 2.25 2.14 0.31", "82 (InGa2) 1.84 2.31 4.32 3.94 4.52 4.33 0.19", "83 (InZn2) 1.87 2.06 5.11 4.68 5.31 5.11 0.58", "84 (In3) 2.09 2.22 3.79 3.63 4.00 3.80 0.60", "85 (In2Zn2) 2.09 2.28 -4.35 -4.10 -4.57 -4.33 0.32", "86 (In2Ga) 1.79 2.13 4.76 4.43 4.96 4.75 0.42", "87 (InGa2) 1.86 2.13 4.89 4.59 5.07 4.89 0.37", "88 (InGa2) 1.88 2.15 4.40 4.13 4.56 4.40 0.51", "89 (In3) 2.00 2.11 4.74 4.27 5.05 4.74 0.53", "90 (InGa2) 1.85 2.16 5.17 4.85 5.41 5.18 0.93", "91 (InGaZn2) 1.81 2.55 -4.58 -4.36 -4.72 -4.60 0.79", "92 (In3Ga) 1.90 2.32 1.50 -1.46 1.51 1.51 0.99", "93 (InGaZn) 1.83 2.12 4.18 3.87 4.39 4.18 0.30", "94 (In2Zn2) 1.95 2.21 0.94 0.85 1.04 0.94 0.47", "95 (GaZn2) 1.88 1.91 4.79 4.48 4.95 4.80 0.72", "96 (In3) 2.08 2.12 5.52 5.17 5.75 5.49 0.06", "97 (InGaZn2) 1.88 2.23 1.24 1.19 1.28 1.23 0.92", "98 (In2GaZn) 1.82 2.45 2.87 -2.77 2.94 2.86 0.95", "99 (InGaZn) 1.84 2.12 4.86 4.56 5.08 4.86 0.22", "100 (In4) 2.10 2.26 1.84 -1.70 1.97 1.84 0.95", "101 (In3) 2.07 2.19 4.93 4.48 5.25 4.93 0.63", "102 (InGaZn) 1.88 2.09 5.41 5.02 5.62 5.39 0.07", "103 (In3Ga) 1.88 2.39 -1.39 -1.29 -1.47 -1.40 0.96", "104 (In3) 2.09 2.15 4.42 4.05 4.68 4.41 0.21", "105 (InGaZn2) 1.91 2.13 2.58 -2.52 2.71 2.58 0.99", "106 (In2Zn) 2.00 2.12 6.08 5.71 6.32 6.07 0.47", "107 (InGa2) 1.83 2.27 4.12 3.83 4.33 4.14 0.32", "108 (In2Zn2) 2.07 2.18 -3.42 -3.20 -3.61 -3.40 0.62", "109 (InGa2) 1.80 2.27 3.61 3.34 3.77 3.63 0.94", "110 (In2Ga) 1.80 2.21 5.09 4.63 5.39 5.09 0.58", "111 (In4) 2.07 2.63 2.55 2.30 2.80 2.56 0.59", "112 (In2GaZn) 1.94 2.35 -3.98 -3.83 -4.06 -3.97 0.32", "113 (In2GaZn) 1.91 2.19 1.90 1.65 2.06 1.89 0.12", "114 (In2Zn2) 1.97 2.24 -2.04 -1.95 -2.14 -2.04 0.45", "115 (In2Ga) 1.80 2.16 -3.57 -3.38 -3.70 -3.58 0.86", "116 (InGa2) 1.86 2.08 4.81 4.54 4.97 4.80 0.22", "117 (InGa2) 1.80 2.20 5.08 4.72 5.30 5.10 0.44", "118 (In2Zn) 1.94 2.18 5.16 4.79 5.41 5.15 0.98", "119 (InGaZn) 1.79 2.15 4.40 4.05 4.59 4.40 0.46", "120 (In3Zn) 1.89 2.22 1.60 1.50 1.65 1.60 0.81", "121 (In4) 2.10 2.41 1.78 1.61 1.93 1.76 0.88", "122 (InGaZn) 1.84 2.01 5.73 5.31 5.95 5.72 0.66", "123 (InGa2) 1.85 2.15 6.10 5.67 6.34 6.11 0.56", "124 (In2Ga) 1.84 2.13 4.43 4.04 4.68 4.43 0.25", "125 (InGaZn) 1.82 2.10 3.66 3.36 3.87 3.67 0.53", "126 (InGaZn2) 1.92 2.14 -3.36 -3.22 -3.49 -3.36 0.73", "127 (In2Zn2) 1.89 2.29 2.64 2.49 2.72 2.62 0.12", "128 (In2Ga) 1.82 2.13 4.99 4.56 5.26 5.00 0.80", "129 (In4) 2.07 2.29 -1.66 -1.55 -1.77 -1.64 0.94", "130 (In3Zn) 1.97 2.27 -2.33 -2.21 -2.43 -2.32 0.46", "131 (In2Zn2) 1.98 2.29 0.90 0.82 0.95 0.88 0.72", "132 (InGaZn) 1.84 2.12 5.68 5.30 5.90 5.68 0.76", "133 (In2Zn2) 1.90 2.21 -1.02 -1.01 -1.01 -1.01 0.88", "134 (In2Ga) 1.87 2.16 4.51 4.18 4.70 4.49 0.61", "135 (In2GaZn) 1.85 2.33 -1.76 -1.63 -1.91 -1.77 0.60", "136 (In3Ga) 1.92 2.27 3.71 3.59 3.77 3.68 0.14", "137 (InGaZn) 1.82 2.14 4.44 4.05 4.61 4.43 0.89", "138 (InGaZn) 1.83 2.08 5.35 4.94 5.52 5.33 0.54", "139 (InGa2) 1.89 2.17 5.74 5.38 5.93 5.73 0.55", "140 (In2Ga) 1.86 2.13 5.22 4.87 5.45 5.21 0.67", "141 (In2Ga) 1.83 2.16 5.49 5.05 5.65 5.49 0.72", "142 (InZn3) 1.97 2.16 3.05 2.81 3.22 3.04 0.51", "143 (In2Ga) 1.81 2.13 5.01 4.69 5.18 5.01 0.45", "144 (In4) 2.14 2.21 1.71 1.63 1.80 1.72 0.53", "145 (In2Zn2) 2.00 2.18 -2.63 -2.53 -2.76 -2.62 0.29", "146 (InGaZn) 1.79 2.08 4.55 4.07 4.82 4.55 0.48", "147 (In2Ga) 1.82 2.17 4.93 4.57 5.13 4.93 0.48", "148 (InGa2) 1.89 2.06 4.85 4.43 5.10 4.86 0.46", "149 (In2Ga) 1.85 2.18 3.64 3.36 3.84 3.64 0.54", "150 (InZn2) 1.92 2.05 4.75 4.42 4.99 4.74 0.90", "151 (In2Ga) 1.83 2.16 5.05 4.66 5.31 5.05 0.56", "152 (InGaZn2) 1.88 2.27 1.90 1.73 2.06 1.93 0.45", "153 (In3Zn) 2.06 2.29 3.02 2.84 3.17 3.02 0.90", "154 (InGaZn) 1.83 2.08 5.31 4.94 5.52 5.31 0.32", "155 (In3) 2.07 2.20 4.13 3.69 4.47 4.12 0.25", "156 (In2) 1.99 1.99 5.71 5.19 6.08 5.73 0.72", "157 (In2Zn2) 1.99 2.18 -1.61 -1.54 -1.72 -1.60 0.54", "158 (In3Zn) 2.12 2.37 -3.16 -3.01 -3.33 -3.13 0.19", "159 (In2Zn2) 2.02 2.15 1.62 1.52 1.79 1.62 0.80", "160 (InGaZn2) 1.90 2.28 -1.93 -1.91 -1.94 -1.95 0.45", "161 (InGaZn) 1.78 2.06 5.56 5.13 5.77 5.55 0.68", "162 (In2GaZn) 1.89 2.37 3.19 3.10 3.23 3.15 0.19", "163 (In3Zn) 2.07 2.35 -2.80 -2.55 -3.05 -2.79 0.34", "164 (In3) 2.06 2.20 3.66 3.52 3.78 3.66 0.67", "165 (In2Zn) 1.94 2.09 4.52 4.27 4.70 4.50 0.30", "166 (In2GaZn) 1.93 2.16 1.63 1.59 1.64 1.62 0.56", "167 (In2GaZn) 1.91 2.26 -2.29 -2.26 -2.34 -2.29 0.90", "168 (In3Ga) 1.89 2.24 -3.31 -3.23 -3.33 -3.31 0.10", "169 (In2Ga) 1.82 2.17 4.66 4.31 4.92 4.67 0.47", "170 (InGaZn) 1.81 2.04 4.02 3.77 4.15 4.01 0.66"], "mean_size_of_C_Q_MHz": {"all": {"r²SCAN": 3.79, "LAK": 3.53, "HSE06": 3.96, "semicore r²SCAN": 3.79}, "the 56 with 3 metals": {"r²SCAN": 4.79, "LAK": 4.43, "HSE06": 5.0, "semicore r²SCAN": 4.79}, "the 42 with 4 metals": {"r²SCAN": 2.41, "LAK": 2.28, "HSE06": 2.52, "semicore r²SCAN": 2.41}}}, "run_times": ["r²SCAN ground state, with core levels and field gradients, in VASP (171 atoms): 950 s on 16 vCPUs (AMD EPYC).", "LAK ground state, with core levels and field gradients, in VASP (171 atoms): 784 s on 16 vCPUs (Intel Xeon).", "HSE06 ground state, with core levels and field gradients, in VASP (171 atoms): 3,440 s on 16 vCPUs (AMD EPYC).", "semicore r²SCAN ground state, with core levels and field gradients, in VASP (171 atoms): 2,706 s on 16 vCPUs (AMD EPYC)."]}